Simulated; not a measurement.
{"series": "cyclo[CH(SiH2)CHCHCHCH]* → cyclo[CH(SiH)CHCHCHCH]* + H*, on the clean faces of conductors", "what_changes": "the face", "about": "These values are gathered from the members' own records, and the series may have further members that aren't given here. A pair of members is compared in the methods that have both. The methods disagree on it if two put it in opposite orders, each by more than any stated margin, and it's otherwise too close to tell if one is within that margin. Signs are counted likewise. A percentage is null where the mean size is within the margin. Agreement between methods doesn't show that they're right.", "quantities": [{"quantity": "the reaction's energy, in eV", "methods_and_checks": ["Plane-wave PAW DFT. rev-vdW-DF2 made the structures and vibrations, from starts that learned potentials proposed, and r²SCAN+rVV10, optB88-vdW and RPBE are single points on those structures. optB88-vdW is close kin to rev-vdW-DF2, so their agreement shows little, and RPBE has no dispersion, so it binds large fragments too weakly. A star marks what is adsorbed. Each fragment is alone in its cell on a clean face, where a film that grows is crowded and rough. Energies are electronic, with no zero-point energy unless they say so. Against 9 binding energies of H, O and small molecules on Ru, Rh and Ir, derived from measurements, the mean absolute error was 0.33 eV (29% of the mean size) in rev-vdW-DF2, 0.49 (43%) in r²SCAN+rVV10, 0.33 (29%) in optB88-vdW and 0.29 (25%) in RPBE. In rev-vdW-DF2, all of them were too strong. RPBE's error is mostly that of NH₃ and two alkanes, which it binds too weakly or not at all. In rev-vdW-DF2, 7 differences between them of over 0.2 eV (0.61 on average) were 25% off, and 100% had the right sign. So rev-vdW-DF2 missed our pass mark (0.2 eV and 25%, with differences under 50% off and 85% right in sign). Trends between faces are barely tested. No measured case had a halogen, a precursor or a large ligand, or was on Mo or a compound."], "members": [{"member": "C49-TiSi₂(021)", "rev-vdW-DF2": -0.43, "r²SCAN+rVV10": -0.57, "optB88-vdW": -0.51, "RPBE": -0.62}, {"member": "C54-TiSi₂(111)", "rev-vdW-DF2": -0.3, "r²SCAN+rVV10": -0.29, "optB88-vdW": -0.24, "RPBE": -0.22}, {"member": "C54-TiSi₂(131)", "rev-vdW-DF2": -0.13, "r²SCAN+rVV10": -0.16, "optB88-vdW": -0.23, "RPBE": -0.45}, {"member": "CoSi(100)", "rev-vdW-DF2": 0.32, "r²SCAN+rVV10": 0.36, "optB88-vdW": 0.36, "RPBE": 0.32}, {"member": "CoSi₂(110)", "rev-vdW-DF2": 0.05, "r²SCAN+rVV10": -0.1, "optB88-vdW": 0.25, "RPBE": 0.35}, {"member": "CoSi₂(111)", "rev-vdW-DF2": -0.39, "r²SCAN+rVV10": -0.38, "RPBE": -0.63}, {"member": "CsCl-type RuSi(110)", "rev-vdW-DF2": 0.17, "r²SCAN+rVV10": 0.2, "optB88-vdW": 0.19, "RPBE": 0.19}, {"member": "HfSi(210)", "rev-vdW-DF2": 0.01, "r²SCAN+rVV10": -0.02, "optB88-vdW": -0.04, "RPBE": -0.26}, {"member": "IrSi(011)", "rev-vdW-DF2": -0.04, "r²SCAN+rVV10": -0.09, "optB88-vdW": 0.01, "RPBE": -0.04}, {"member": "MnP-type RhSi(011)", "rev-vdW-DF2": 0.13, "r²SCAN+rVV10": 0.16, "optB88-vdW": 0.11, "RPBE": 0.05}, {"member": "Mo₃Si(110)", "rev-vdW-DF2": 0.39, "r²SCAN+rVV10": 0.32, "optB88-vdW": 0.43, "RPBE": -0.01}, {"member": "Mo₅Si₃(110)", "rev-vdW-DF2": -0.05, "r²SCAN+rVV10": -0.11, "optB88-vdW": -0.03, "RPBE": -0.13}, {"member": "NbSi₂(10-12)", "rev-vdW-DF2": 0.01, "r²SCAN+rVV10": 0.05, "optB88-vdW": 0.08, "RPBE": -0.1}, {"member": "NiSi(010)", "rev-vdW-DF2": -0.19, "r²SCAN+rVV10": -0.34, "optB88-vdW": -0.22, "RPBE": -0.28}, {"member": "NiSi(111)", "rev-vdW-DF2": -0.31, "r²SCAN+rVV10": -0.4, "optB88-vdW": -0.28, "RPBE": -0.34}, {"member": "NiSi₂(111)", "rev-vdW-DF2": 0.07, "r²SCAN+rVV10": 0.0, "optB88-vdW": 0.12, "RPBE": -0.03}, {"member": "PtSi(011)", "rev-vdW-DF2": -0.21, "r²SCAN+rVV10": -0.34, "optB88-vdW": -0.18, "RPBE": -0.31}, {"member": "ScSi(010)", "rev-vdW-DF2": 0.02, "r²SCAN+rVV10": 0.02, "optB88-vdW": 0.06, "RPBE": 0.09}, {"member": "TaSi₂(10-12)", "rev-vdW-DF2": 0.06, "r²SCAN+rVV10": 0.1, "optB88-vdW": 0.13, "RPBE": -0.04}, {"member": "TiSi(210)", "rev-vdW-DF2": 0.05, "r²SCAN+rVV10": 0.12, "optB88-vdW": 0.07, "RPBE": 0.11}, {"member": "Ti₅Si₃(0001)", "note": "cyclo[CH(SiH2)CHCHCHCH]* has no spin in r²SCAN+rVV10, which would make the slab a stronger magnet. Its energy includes rev-vdW-DF2's change with spin less the clean slab's, of -0.01 eV. cyclo[CH(SiH2)CHCHCHCH]* had the program's warning on its electronic state: unconfirmed state. H* has no spin in r²SCAN+rVV10, which would make the slab a stronger magnet. Its energy includes rev-vdW-DF2's change with spin less the clean slab's, of -0.03 eV. H* had the program's warning on its electronic state: changed order, unconfirmed state. cyclo[CH(SiH)CHCHCHCH]* has no spin in r²SCAN+rVV10, which would make the slab a stronger magnet. Its energy includes rev-vdW-DF2's change with spin less the clean slab's, of -0.03 eV. cyclo[CH(SiH)CHCHCHCH]* had the program's warning on its electronic state: unconfirmed state.", "rev-vdW-DF2": -0.75, "r²SCAN+rVV10": -0.8, "optB88-vdW": -0.6, "RPBE": -0.22}, {"member": "ZrSi₂(021)", "rev-vdW-DF2": -0.28, "r²SCAN+rVV10": -0.35, "optB88-vdW": -0.23, "RPBE": -0.3}, {"member": "hexagonal MoSi₂(10-11)", "r²SCAN+rVV10": -0.62, "optB88-vdW": -0.54, "RPBE": -0.58}, {"member": "tetragonal MoSi₂(110)", "rev-vdW-DF2": 0.14, "r²SCAN+rVV10": 0.21, "optB88-vdW": 0.12, "RPBE": 0.17}, {"member": "tetragonal MoSi₂(112)", "note": "cyclo[CH(SiH2)CHCHCHCH]* moves an atom of the slab by 0.96 Å, so it doesn't simply lie on the face as that was cut. cyclo[CH(SiH)CHCHCHCH]* moves an atom of the slab by 0.77 Å, so it doesn't simply lie on the face as that was cut.", "rev-vdW-DF2": -0.13, "r²SCAN+rVV10": -0.14, "optB88-vdW": -0.13, "RPBE": -0.2}, {"member": "δ-Ni₂Si(100)", "rev-vdW-DF2": 0.12, "r²SCAN+rVV10": 0.07, "optB88-vdW": 0.18, "RPBE": 0.06}]}, {"quantity": "the barrier, as the rise from the reactants to the highest of them, the top and the products, in eV"}]}